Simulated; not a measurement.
{"formula": "VO(PO4)", "space_group": "P4/n", "property": "large polarons", "method": {"name": "r²SCAN+rVV10, by Fröhlich's model and Feynman's solution of it, from the band masses, the Born charges and the vibrations at Γ, with the response to a field in r²SCAN", "program": "dft", "known_error": "In our tests on six simple semiconductors and halides, the electrons' coupling lay within 20% of the value that follows from measurements in five (listed by Devreese, arXiv:cond-mat/0004497) and was half of it in CuCl (whose measured phonon we took from memory), and holes, edges of d or f bands and compounds of Pb, Bi or Po weren't tested."}, "notes": ["Masses are in electron masses, at the polar phonons' energy from each band edge, and α is the Fröhlich coupling. The model leaves out short-range forces, which can trap a carrier whatever its α.", "The remaining notes are on the crystal's structure and ground state.", "The gap in r²SCAN+rVV10 is typically 20 to 30% too narrow, by our tests."], "caution": "Some of these results are doubtful; see the notes after them.", "values": {"electron_frohlich_coupling": 3.42, "electron_polaron_binding_meV": 323, "electron_polaron_mass_m_e": 8.0, "hole_frohlich_coupling": 2.93, "hole_polaron_binding_meV": 274, "hole_polaron_mass_m_e": 4.5, "mean_longitudinal_polar_phonon_meV": 91}, "structure": {"origin_choice": 2, "cell": {"a": 6.16, "c": 4.156}, "sites": [["V", "2c", 0.25, 0.25, 0.1235], ["P", "2a", 0.25, 0.75, 0], ["O", "2c", 0.25, 0.25, 0.7458], ["O", "8g", 0.0487, 0.7272, 0.7844]], "relaxed_in": "r²SCAN+rVV10", "starting_structure": "a calculated one from the Materials Project"}, "ground_state": {"method": "r²SCAN+rVV10", "program": "dft", "energy_above_hull_meV_per_atom": 21, "magnetic_order": "none"}, "notes_on_the_results": {"notes": ["ε∞ is 4.21 and ε₀ is 13.4, and 1/ε∞ − 1/ε₀, as a mean over directions, is 0.154. The longitudinal polar modes that screen most lie between 56 and 145 meV.", "Electrons, at M: the conductivity mass is 3.6, and α uses ⟨√m⟩² = 3.2, over 2 bands. Summed over the polar modes, α is 3.42, and with a mean phonon of 90 meV the length √(ħ/2mω) is 3.7 Å. The polaron is bound by 323 meV, and its mass is 8.0. The bands' mixing, which is left out, would make the polaron heavier. By direction and band, the masses run from about 1.2 to 7.2 or more, so one mass stands for them only roughly. So heavy a carrier, with so short a length, may really be a small polaron, which this model doesn't describe. Many carriers would lie further from the edge than the band was followed, so the conductivity mass and the polaron's mass are rough. The band is no ellipsoid, and by a rough estimate its warping could change the polaron's mass by a tenth to a fifth.", "Holes, at Γ: the conductivity mass is 2.3, and α uses ⟨√m⟩² = 2.3. Summed over the polar modes, α is 2.93, and with a mean phonon of 90 meV the length √(ħ/2mω) is 4.3 Å. The polaron is bound by 274 meV, and its mass is 4.5. By direction and band, the masses run from about 1.7 to 5.4 or more, so one mass stands for them only roughly. So heavy a carrier, with so short a length, may really be a small polaron, which this model doesn't describe.", "Each band within 0.12 eV of an edge is calculated out to 0.4 Å⁻¹ from it, and interpolated smoothly between the calculated directions. The conductivity mass is from the carriers' mean squared speed in those bands, by Boltzmann's weights. Their kT is set to two fifths of the phonons' energy, so that a parabolic band's current would be carried at that energy.", "For the coupling and the range of masses, a band is taken as a parabola in each direction, which understates α and the polaron's mass where it flattens further out. Where it doesn't reach the phonons' energy, the parabola is fitted where it comes nearest to that, and is rough. In the coupling, a split-off band counts by its Boltzmann factor at 300 K, or is left out if it's over 0.04 eV away and flat in some direction. A polaron's mass is the conductivity mass times the factor that Feynman's whole solution gives for the ellipsoid that best fits its band.", "The remaining notes are on the crystal's structure and ground state.", "The crystal lies 21 meV per atom above another structure of this formula, one from the Materials Project in space group P4/n too but with its atoms arranged differently."]}, "run_times": {"this_property": ["r²SCAN+rVV10 finite-difference Γ-point phonons with their ground state (14 atoms, 90 k-points): 3.9 min on 16 vCPUs (AMD EPYC).", "r²SCAN DFPT permittivity and Born charges with their ground state (14 atoms, 90 k-points, 360-point k-mesh for the field's response in a reduced basis): 77 s on 16 vCPUs (Intel Xeon).", "r²SCAN+rVV10 single point with band energies, 2 runs (14 atoms, 54 k-points, bands at 49 k-points): 13 to 14 s each on 4 vCPUs (Intel Xeon).", "Together these used 84 vCPU-minutes."]}}